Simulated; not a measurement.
{"material": "amorphous SiO₂/largely crystalline HfO₂ with an oxide layer of 75% Ac and 25% Sr", "family": "dipole layers between amorphous silica and largely crystalline hafnia", "design": {"dopant": "Ac", "codopant": "Sr", "share": 25}, "added_cations_1e14_per_cm2": {"Ac": 5.44, "Sr": 1.81}, "method": "Learned potentials made this structure. NEP89 quenched the two films, and PET-MAD relaxed them, and then, with every mass set to 25 u, melted the middle of the stack at 5000 K, held it at 3200 K for 4.5 ps, cooled it to 1400 K in 9 ps and then to 100 K, and relaxed it. r²SCAN at 500 eV (PAW, Γ point, dipole correction) then relaxed it for up to 12 steps, towards 0.12 eV/Å. Atoms tagged 0 stayed where the potentials put them, and those tagged 2 moved as one body. The undoped stacks' and crystalline oxides' values were calculated beforehand in the DFT code, with the same PAW files. A threshold shift is the vacuum step of a blank, which is the same stack with a layer of HfO₂, less this stack's.", "check_against_measurements": "This method missed its check: for six elements, differences between mean shifts were 0.32 V off, where 0.25 was allowed and predicting no change gives 0.44. That supports a large change's direction, and not its size. The other quantities are unchecked. No measured shift was compared for Ac. Measured with Sr alone, in other stacks: the most negative of five caps of unknown dose (Kirsch et al., Applied Physics Letters, 2008), whose shifts were 0.25 to 0.6 V in size (Sivasubramani et al., VLSI Symposium 2007).", "limits": "There is no silicon channel, gate metal or fixed charge, and the layer was put at the interface by hand. The potentials have no explicit long-range electrostatics. PET-MAD's energies favour large dipoles more than r²SCAN's do, so it probably exaggerates differences between layers. The slab's free faces can set its gap. The melt's height is fixed by an assumed volume for each oxide, which the added thickness mostly repeats.", "note": "This is one small glass. Its step scatters from glass to glass by 0.6 to 1.2 V, depending on the layer, so only the mean of many is a prediction. A state's shares are as the DFT code divides it among the atoms, and another division would give other shares.", "zero_of_the_shifts": "The blank only adds HfO₂ to HfO₂, which should shift nothing, yet its vacuum step lies 0.26 ± 0.05 V from that of the stack with no layer, for an unknown cause. So the zero of these shifts is unsure by about that much, and those from the blank were mostly more negative than the measured ones.", "threshold_shift_of_all_cells_V": {"mean": -0.721, "standard_error": 0.079, "cells": 128, "mean_from_the_stack_with_no_layer": -0.456}, "r2SCAN": {"vacuum_step_hafnia_less_silica_eV": -0.081, "slab_gap_eV": 3.332, "highest_filled_state_shares": {"O": 0.93, "Si": 0.0, "Hf": 0.03, "Ac": 0.03, "Sr": 0.01}, "lowest_empty_state_shares": {"O": 0.57, "Si": 0.08, "Hf": 0.0, "Ac": 0.34, "Sr": 0.0}, "threshold_shift_V": -1.01, "largest_force_left_eV_per_angstrom": 0.847, "dopants": {"Ac": {"effective_coordination_number": 5.5, "oxygen_bond_angstrom": 2.494, "share_of_its_oxygens_on_Si": 0.44, "share_of_its_oxygens_on_Hf": 0.6}, "Sr": {"effective_coordination_number": 4.78, "oxygen_bond_angstrom": 2.541, "share_of_its_oxygens_on_Si": 0.8, "share_of_its_oxygens_on_Hf": 0.2}}, "Si_O_Si_bridges": 43, "oxygens_on_one_Si": 11, "O_O_bonds": 0}, "structure_from_the_learned_potentials": {"cell_angstrom": [10.5, 10.5, 30.0], "elements": "O O O Si O O Si Si O O O O O O Si O O Si Si O O O Si O O Si Si Si Si O O O Si Si O O O O O O O O O Si O Si O O O O O O Si Si Si O Si O Si O Si O O Si O Si Si O O O O O O O Hf Hf O O O Hf O O O Hf O Hf Hf O O O O Hf O Hf O O Hf O Hf O Hf O O Hf O Hf O O O O O O Hf O O O O Hf Hf Hf O O O O O Hf O Hf O O O Hf Hf Hf O O Hf O Hf O O O O O O Ac Sr O O Ac O Ac O O Ac O O Ac O O O Sr Ac", "tags": "0101010001001100011110011111000000101000011100110011001110000000111100112121111221111222211111112111122221221222211122112221111212112112212211211111111111111111111", "positions_angstrom": [[1.491, 1.993, 9.066], [1.809, 4.339, 10.356], [9.067, 2.102, 5.56], [3.683, 7.514, 12.299], [9.126, 8.83, 7.717], [0.693, 6.86, 15.033], [10.117, 4.784, 8.441], [3.852, 3.66, 6.729], [1.049, 8.034, 7.784], [5.629, 8.516, 9.984], [8.272, 7.332, 5.717], [5.706, 0.946, 8.287], [7.454, 2.335, 9.774], [0.36, 10.092, 9.354], [5.2, 6.271, 7.343], [8.322, 10.027, 5.522], [3.523, 3.583, 8.289], [0.766, 0.972, 10.091], [2.923, 1.707, 12.073], [8.284, 3.438, 11.876], [2.586, 6.745, 13.116], [2.605, 4.09, 5.816], [10.39, 8.672, 8.72], [1.713, 0.783, 11.406], [9.49, 5.82, 11.918], [8.853, 2.906, 10.438], [6.853, 8.995, 10.968], [8.634, 4.772, 12.884], [1.323, 4.971, 6.191], [8.034, 4.657, 5.913], [4.728, 7.453, 6.337], [4.507, 6.543, 8.791], [7.152, 0.854, 9.038], [3.943, 8.838, 6.633], [3.213, 8.04, 10.779], [4.949, 4.838, 6.639], [9.48, 4.341, 9.894], [9.481, 3.463, 7.737], [6.614, 1.457, 5.841], [8.233, 0.871, 7.819], [0.058, 4.29, 5.451], [4.982, 6.602, 11.988], [3.571, 2.486, 10.751], [4.165, 8.051, 9.472], [1.112, 4.947, 7.819], [1.286, 8.006, 6.172], [9.892, 1.706, 10.589], [5.632, 10.49, 14.794], [4.82, 10.1, 6.206], [6.773, 6.34, 7.604], [7.105, 5.248, 13.026], [10.184, 7.681, 10.022], [9.26, 3.594, 6.12], [5.319, 1.043, 6.696], [2.569, 3.187, 9.588], [10.038, 8.158, 12.7], [4.247, 10.245, 13.978], [9.29, 6.03, 7.802], [9.034, 8.709, 6.093], [0.013, 8.662, 5.443], [8.076, 6.075, 6.72], [2.578, 8.879, 5.783], [1.52, 6.485, 5.694], [8.101, 0.973, 6.196], [3.05, 10.325, 15.056], [10.048, 7.744, 14.338], [9.428, 7.381, 11.423], [9.842, 9.15, 15.086], [3.565, 8.89, 8.212], [4.25, 2.17, 6.3], [4.097, 0.748, 12.7], [7.828, 7.607, 11.008], [6.618, 5.481, 23.85], [7.496, 2.613, 18.353], [3.906, 5.718, 23.95], [4.185, 9.104, 20.23], [5.01, 5.342, 18.31], [0.14, 10.311, 20.608], [10.487, 2.443, 19.171], [4.023, 1.816, 23.99], [7.93, 0.367, 23.992], [5.17, 2.809, 15.834], [7.954, 3.997, 20.701], [6.115, 7.232, 18.121], [7.591, 5.554, 18.198], [6.688, 7.409, 23.164], [1.124, 3.674, 22.381], [4.984, 7.431, 24.383], [10.204, 3.599, 23.969], [10.332, 5.43, 18.893], [2.471, 0.962, 20.623], [1.309, 3.922, 18.638], [2.462, 2.124, 18.403], [1.232, 0.461, 19.051], [7.956, 1.368, 21.583], [2.375, 5.811, 18.538], [9.28, 9.189, 23.785], [1.139, 3.868, 16.661], [3.889, 5.494, 20.085], [7.676, 7.648, 19.639], [9.058, 9.072, 20.125], [7.746, 8.167, 24.557], [8.033, 6.292, 22.019], [8.896, 5.218, 23.544], [5.413, 2.065, 22.557], [4.004, 2.155, 20.008], [2.437, 2.225, 22.908], [4.616, 5.506, 22.135], [8.467, 0.163, 18.944], [2.052, 5.131, 23.387], [2.701, 0.108, 24.149], [8.205, 9.122, 22.075], [6.108, 3.987, 22.402], [10.198, 7.396, 20.692], [2.999, 9.388, 21.882], [2.419, 3.87, 20.491], [9.979, 6.878, 24.03], [3.896, 9.045, 23.619], [6.169, 3.868, 17.511], [9.372, 9.912, 16.847], [4.353, 3.766, 24.464], [5.214, 0.126, 24.11], [7.741, 3.406, 23.448], [10.227, 8.576, 18.359], [2.28, 6.765, 20.934], [8.65, 5.843, 20.076], [4.936, 2.311, 18.287], [9.107, 1.91, 23.327], [9.574, 4.161, 14.004], [10.428, 0.461, 23.937], [4.923, 7.23, 20.02], [8.645, 2.228, 19.882], [6.55, 0.226, 22.484], [1.188, 7.307, 19.295], [8.151, 0.819, 16.041], [2.599, 7.459, 23.845], [1.41, 0.329, 22.416], [5.098, 3.775, 20.552], [1.016, 6.936, 22.638], [5.521, 8.88, 22.216], [10.496, 2.058, 21.852], [10.293, 5.175, 21.919], [0.558, 8.905, 22.753], [2.358, 9.057, 19.124], [4.202, 8.685, 13.384], [2.735, 2.141, 15.884], [2.897, 7.714, 15.54], [7.455, 4.011, 15.94], [0.621, 0.408, 17.131], [6.274, 0.378, 17.626], [5.303, 7.184, 16.235], [6.71, 8.093, 14.602], [5.204, 0.418, 20.397], [7.502, 10.177, 10.048], [9.459, 5.189, 16.332], [7.559, 8.648, 16.948], [8.721, 6.822, 14.56], [6.292, 5.326, 10.806], [6.683, 9.428, 12.452], [5.083, 9.037, 18.358], [2.42, 2.647, 13.282], [1.367, 4.78, 12.66], [7.04, 2.231, 14.498]]}, "structure_after_r2SCAN": {"cell_angstrom": [10.5, 10.5, 30.0], "elements": "O O O Si O O Si Si O O O O O O Si O O Si Si O O O Si O O Si Si Si Si O O O Si Si O O O O O O O O O Si O Si O O O O O O Si Si Si O Si O Si O Si O O Si O Si Si O O O O O O O Hf Hf O O O Hf O O O Hf O Hf Hf O O O O Hf O Hf O O Hf O Hf O Hf O O Hf O Hf O O O O O O Hf O O O O Hf Hf Hf O O O O O Hf O Hf O O O Hf Hf Hf O O Hf O Hf O O O O O O Ac Sr O O Ac O Ac O O Ac O O Ac O O O Sr Ac", "tags": "0101010001001100011110011111000000101000011100110011001110000000111100112121111221111222211111112111122221221222211122112221111212112112212211211111111111111111111", "positions_angstrom": [[1.491, 1.993, 9.066], [2.099, 4.413, 10.379], [9.067, 2.102, 5.56], [3.154, 7.383, 12.175], [9.126, 8.83, 7.717], [0.039, 7.066, 15.108], [10.117, 4.784, 8.441], [3.852, 3.66, 6.729], [1.049, 8.034, 7.784], [5.359, 8.669, 10.11], [8.272, 7.332, 5.717], [5.706, 0.946, 8.287], [7.417, 2.38, 9.629], [0.304, 10.124, 9.313], [5.2, 6.271, 7.343], [8.322, 10.027, 5.522], [3.523, 3.583, 8.289], [0.653, 1.004, 10.066], [2.797, 1.711, 12.012], [7.948, 3.57, 11.666], [2.002, 6.669, 12.957], [2.605, 4.09, 5.816], [10.39, 8.672, 8.72], [1.615, 0.785, 11.353], [9.076, 5.832, 11.666], [8.75, 2.985, 10.41], [6.644, 9.096, 11.011], [8.202, 5.0, 12.843], [1.323, 4.971, 6.191], [8.034, 4.657, 5.913], [4.728, 7.453, 6.337], [4.507, 6.543, 8.791], [7.152, 0.854, 9.038], [3.943, 8.838, 6.633], [2.873, 7.885, 10.599], [4.949, 4.838, 6.639], [9.725, 4.259, 9.918], [9.481, 3.463, 7.737], [6.614, 1.457, 5.841], [8.233, 0.871, 7.819], [0.058, 4.29, 5.451], [4.496, 6.484, 12.009], [3.615, 2.402, 10.698], [4.04, 8.019, 9.492], [1.112, 4.947, 7.819], [1.286, 8.006, 6.172], [9.788, 1.749, 10.575], [5.09, 10.087, 14.751], [4.82, 10.1, 6.206], [6.773, 6.34, 7.604], [6.563, 5.088, 12.89], [10.079, 7.677, 9.957], [9.26, 3.594, 6.12], [5.319, 1.043, 6.696], [2.577, 3.151, 9.561], [9.836, 8.12, 12.564], [3.758, 10.107, 13.865], [9.29, 6.03, 7.802], [9.034, 8.709, 6.093], [0.013, 8.662, 5.443], [8.076, 6.075, 6.72], [2.578, 8.879, 5.783], [1.52, 6.485, 5.694], [8.101, 0.973, 6.196], [2.491, 10.303, 14.827], [9.46, 7.65, 14.103], [9.173, 7.401, 11.278], [8.516, 8.836, 14.703], [3.565, 8.89, 8.212], [4.25, 2.17, 6.3], [3.915, 0.769, 12.716], [7.633, 7.794, 10.951], [5.594, 5.124, 23.456], [6.475, 2.216, 18.115], [2.882, 5.361, 23.556], [3.171, 8.74, 19.81], [4.165, 4.99, 17.938], [-0.814, 9.959, 20.224], [9.538, 2.046, 18.752], [2.999, 1.458, 23.596], [6.906, 0.01, 23.598], [4.659, 2.531, 15.432], [7.051, 3.62, 20.334], [5.232, 6.902, 17.731], [6.746, 5.213, 17.848], [5.664, 7.052, 22.77], [0.1, 3.317, 21.987], [3.961, 7.074, 23.989], [9.18, 3.241, 23.575], [9.444, 5.041, 18.616], [1.526, 0.636, 20.27], [0.367, 3.537, 18.337], [1.506, 1.757, 18.05], [0.294, 0.145, 18.687], [6.928, 1.006, 21.208], [1.481, 5.494, 18.172], [8.257, 8.832, 23.391], [0.341, 3.628, 16.382], [2.973, 5.168, 19.658], [6.704, 7.279, 19.321], [8.1, 8.661, 19.786], [6.723, 7.81, 24.163], [7.009, 5.934, 21.625], [7.872, 4.861, 23.15], [4.389, 1.708, 22.163], [3.051, 1.816, 19.577], [1.413, 1.868, 22.514], [3.592, 5.148, 21.741], [7.534, -0.233, 18.633], [1.028, 4.774, 22.993], [1.677, -0.25, 23.755], [7.181, 8.765, 21.681], [5.084, 3.63, 22.008], [9.246, 7.02, 20.372], [1.991, 9.041, 21.479], [1.472, 3.531, 20.127], [8.956, 6.521, 23.636], [2.872, 8.688, 23.225], [5.455, 3.571, 17.105], [8.427, 9.496, 16.608], [3.33, 3.408, 24.07], [4.19, -0.231, 23.716], [6.717, 3.048, 23.054], [9.202, 8.073, 18.04], [1.316, 6.422, 20.574], [7.713, 5.462, 19.733], [3.894, 2.073, 17.782], [8.084, 1.553, 22.933], [9.192, 4.131, 13.765], [9.404, 0.104, 23.543], [3.967, 6.903, 19.654], [7.722, 1.827, 19.547], [5.526, -0.132, 22.09], [0.24, 6.924, 18.94], [7.391, 0.534, 15.949], [1.575, 7.102, 23.451], [0.386, -0.028, 22.022], [4.153, 3.415, 20.151], [-0.008, 6.579, 22.244], [4.497, 8.522, 21.822], [9.442, 1.726, 21.426], [9.272, 4.812, 21.527], [-0.466, 8.548, 22.359], [1.369, 8.699, 18.722], [3.653, 8.645, 13.126], [2.223, 2.126, 15.656], [2.293, 7.782, 15.665], [6.949, 3.64, 15.692], [-0.269, -0.159, 16.81], [5.334, 0.048, 17.326], [4.54, 6.747, 15.828], [6.062, 7.716, 14.254], [4.211, 0.053, 19.902], [7.395, 10.229, 10.102], [8.788, 5.03, 16.084], [6.632, 8.228, 16.698], [8.301, 6.459, 13.948], [5.377, 4.672, 10.974], [6.409, 9.562, 12.479], [3.972, 8.611, 17.847], [2.23, 2.764, 13.062], [0.847, 4.706, 12.46], [6.622, 1.805, 14.222]]}, "run_times": ["melt and quench of 2 cells with the learned potential PET-MAD, 64 runs (163 atoms): 2,123 to 6,211 s each on 4 vCPUs (AMD EPYC, Intel Xeon).", "r²SCAN relaxation, 128 runs (163 atoms): 343 to 2,501 s each on 16 vCPUs (AMD EPYC, Intel Xeon).", "HSE06 single point, 4 runs (163 atoms): 776 to 2,224 s each on 16 vCPUs (AMD EPYC, Intel Xeon)."]}